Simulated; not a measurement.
{"formula": "LaPaSe4", "space_group": "P4/mmm", "property": "band gap", "method": {"name": "HSE06, without phonons or spin–orbit coupling, but for the values that name the coupling", "program": "dft", "known_error": "In our three tests on gaps that end in an empty f level, HSE06 without spin–orbit coupling lay 0 to 1.1 eV above the measured optical gap."}, "notes": ["HSE06's band edges were sought on its k-mesh, at points where the ground state's bands lie at or near their edges, and where its own levels pointed to a narrower gap. So a place that symmetry doesn't fix is usually taken from those bands, and is only rough.", "The change that spin–orbit coupling makes to the gap is from HSE06 made self-consistent with it.", "Coordinates of k are in the reciprocal axes of the conventional cell.", "The remaining notes are on the crystal's structure and ground state.", "Few compounds of Pa have been made, so a missing competing phase is likelier than usual.", "The ground state's two gaps alone don't show whether spin–orbit coupling has inverted the bands."], "values": {"band_gap_eV": 0.79, "gap_type": "indirect", "valence_top_at": "M", "conduction_bottom_at": "A", "least_direct_gap_eV": 0.97, "least_direct_gap_at": "near k = (0.5, 0.5, 0.13)", "band_gap_with_spin_orbit_eV": 0.67, "least_direct_gap_with_spin_orbit_eV": 0.77}, "structure": {"cell": {"a": 4.858, "c": 6.968}, "sites": [["La", "1a", 0, 0, 0], ["Pa", "1d", 0.5, 0.5, 0.5], ["Se", "4i", 0, 0.5, 0.2659]], "relaxed_in": "r²SCAN+rVV10", "starting_structure": "a calculated one from the Alexandria database"}, "ground_state": {"method": "r²SCAN+rVV10", "program": "dft", "energy_above_hull_meV_per_atom": 56, "band_gap_eV": 0.23, "band_gap_with_spin_orbit_eV": 0.12, "magnetic_order": "none"}, "run_times": {"this_property": ["HSE06 single point with band energies, 2 runs (6 atoms, 108 k-points): 69 s (bands at 5 k-points) and 2.1 min (bands at 7 k-points) on 16 vCPUs (Intel Xeon).", "HSE06 single point (6 atoms, 108 k-points): 39 s on 16 vCPUs (Intel Xeon).", "HSE06+SOC single point with band energies, 2 runs (6 atoms, 108 k-points): 11 min (bands at 3 k-points) and 14 min (bands at 2 k-points) on 16 vCPUs (Intel Xeon).", "Together these used 7.7 vCPU-hours."]}}